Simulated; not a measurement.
{"film": "amorphous In–Ga–Zn oxide (In:Ga:Zn = 5:1:3)", "defect": "one H in an oxygen vacancy", "method": "Plane-wave PAW DFT in VASP 6.6.1, with the potentials In_d, Ga_d_GW, Zn, O and H, at 450 eV, in a periodic amorphous cell of about 72 metal atoms, made self-consistent at the one k-point (¼, ¼, ¼). Each run begins with a rough one in PBEsol, which in a charged cell gives a BRMIX warning, as it starts from neutral atoms. Every run is a single point at a structure that r²SCAN relaxed in our DFT code, in a cell that a learned potential had quenched. A defect's structure is a minimum from a search about one site. It needn't be the lowest there, nor its charge the stable one. The cell has one defect for about 100 O, and a uniform background cancels any charge. Its O are matched to the perfect film's by the least movement, which also names any vacant site, and a distance from the defect is from the nearest of that site and its H. r²SCAN and LAK are meta-GGAs, and HSE06 is a screened hybrid. A quadrupole coupling, as NMR sees it, is C_Q = eQV_zz/h, where V_zz is the largest principal value in size of the electric field gradient at the nucleus, with the atoms at rest and no spin. η is that tensor's asymmetry, from 0 to 1, and near 1 the sign of C_Q means little. Q is 2.85783 for ²H, −25.58 for ¹⁷O, 772 for ¹¹⁵In, 107 for ⁷¹Ga and 122 for ⁶⁷Zn, in mb (Pyykkö, Mol. Phys. 116, 1328, 2018), the last good to 8%. The cores are frozen, so their polarisation is left out. The atoms described are any H, any hydroxyl's O, the nearest metal to any H on metal and, where electrons are trapped, the nearby metal or pair of metals whose spheres gain most s electrons in r²SCAN. Beside an H, those must also match the metals that hold the electrons in our DFT code. If that leaves no O or no metal, the most changed one is added, which is that within 4 Å whose 1s level the defect moves most, up or down. In, Ga and Zn count as bonded to O within 2.65, 2.35 and 2.5 Å, and to H within 2.45, 2.2 and 2.25, and H to O within 1.3.", "film's_making": "The film is modelled by 6 cubic, periodic and stoichiometric cells of 168 atoms, with no surface and no hydrogen of their own. A learned potential cooled each from a melt, at 10 K/ps from 1,900 to 700 K, at no pressure. 2 more of this film's cells were dropped for beginning to crystallise. r²SCAN relaxed the cells to zero pressure, though a cube keeps a shear stress of about 1 GPa, and aged them: it put a vacancy (neutral, and +2) or a proton at each O, or a hydride beside each metal atom, relaxed, undid that and relaxed again, and kept any form that was over 0.04 eV lower with no O–O or metal–metal bond. A wider search can still find lower ones. A sputtered or ALD film isn't made so, and its structure may differ.", "known_errors": "Against PySCF's r²SCAN with all electrons in 11 small molecules, the gradients at In, Ga and Zn were on average 10 to 12% too small with the usual potentials, and 2 to 4% with semicore ones, which free the next s and p shells. With either they were about 4% too small at O, and 3% too large at H. In four cells of amorphous InGaZnO₄, semicore potentials raised In's by 10%, Ga's by 9% and Zn's by 4%. No value here is corrected for that. In five defects' cells with the usual potentials, a cutoff of 600 eV or four k-points moved an element's in r²SCAN by under 1% on average. No larger cell was tried, and no second code has repeated a film.", "lab_check": "Against seven measured couplings of Zn, Ga and O in crystalline oxides and hydroxides, r²SCAN's median miss was 20%, which misses our bar of 15%, LAK's 20% and HSE06's 18%. r²SCAN's were 20 to 26% too small at three Ga, 43% at the one Zn, and up to 17% too large at three O. With semicore potentials, which we tried afterwards, its median miss was 18%. We found none at In or H, or in a film.", "series": "Quadrupole couplings: single H atoms in oxygen vacancies in amorphous In–Ga–Zn oxide (In:Ga:Zn = 5:1:3)", "cell": {"name": "cell 1, site 108", "atoms_with_no_defect": "In40 Ga8 Zn24 O96", "side_Å": 12.89, "film's_density_g/cm³": 6.31}, "charge": "−1", "hydrogen_is": "H on metal", "metals_about_the_vacant_site_in_the_perfect_film": "In2GaZn", "atoms_within_4_Å_of_the_defect_or_described_below,_by_their_numbers_in_this_cell,_xyz_in_Å": "the vacant site: 0.00 0.31 0.61; H 167: 0.00 0.00 0.00; Ga 41: -1.08 -1.23 -0.15; In 29: 1.83 0.27 -0.69; In 26: 0.03 0.79 2.72; Zn 62: -0.29 2.57 0.92; O 90: -1.39 -1.06 -1.95; O 89: 1.61 2.37 0.07; O 154: -0.25 -2.66 0.58; O 159: 1.68 -1.68 -1.58; O 147: 0.83 1.32 -2.47; O 153: -2.71 -0.85 0.78; In 31: -1.39 1.08 -2.39; O 137: 2.55 -1.36 0.97; O 143: -1.02 2.74 -1.00; Zn 55: 1.59 -2.91 -0.05; O 80: -1.52 -0.55 3.61; O 141: 1.79 0.02 3.58; Zn 58: 3.16 -0.03 2.25; O 133: -3.31 0.92 -1.38; Ga 40: -3.02 -0.60 2.58; O 104: -2.37 3.11 1.46; In 5: 0.89 3.37 -1.78", "about_this_form": ["A wider search in r²SCAN has since found a lower form at this site and charge.", "In r²SCAN this form's highest filled level lies over the conduction edge or within 0.3 eV of it, so in a larger cell the band may take its electrons.", "Its H is bonded as at charge +1, and metals nearby trap the two further electrons. Except in Ga-rich films with no In, such forms nearly always lie over their site's form at +1 in HSE06, even with the Fermi level at the conduction edge."], "nuclei": [{"nucleus": "²H of atom 167", "is": "an H on metal", "neighbours_(and_how_many_O_each_metal_has)": "Ga at 1.65 Å (3 O), In at 1.98 Å (5 O); nearest O at 2.62 and 2.73 Å", "C_Q_MHz": {"r²SCAN": 0.07, "LAK": 0.073, "HSE06": 0.073}, "η": {"r²SCAN": 0.18, "LAK": 0.18, "HSE06": 0.18}}, {"nucleus": "¹⁷O of atom 154", "is": "the most changed O within 4 Å", "neighbours_(and_how_many_O_each_metal_has)": "Ga at 1.80 Å (3 O), Zn at 1.91 Å (4 O), Zn at 1.96 Å (4 O)", "from_the_defect_Å": 2.73, "in_the_perfect_film": "Ga at 1.88 Å (4 O), Zn at 1.97 Å (4 O), Zn at 2.13 Å (4 O), In at 2.24 Å (6 O)", "moved_from_there_Å": 0.25, "in_the_perfect_film_in_r²SCAN": {"C_Q_MHz": -3.13, "η": 0.32}, "C_Q_MHz": {"r²SCAN": 5.09, "LAK": 4.76, "HSE06": 5.26}, "η": {"r²SCAN": 0.8, "LAK": 0.82, "HSE06": 0.81}}, {"nucleus": "⁷¹Ga of atom 41", "is": "the nearest metal to an H on metal", "neighbours": "O at 1.80, 1.84 and 1.91 Å; H at 1.65 Å; nearest metal Zn at 3.15 Å", "from_the_defect_Å": 1.65, "in_the_perfect_film": "O at 1.80, 1.88, 1.88 and 1.92 Å; nearest metal In at 2.91 Å", "moved_from_there_Å": 0.26, "in_the_perfect_film_in_r²SCAN": {"C_Q_MHz": -19.1, "η": 0.32}, "C_Q_MHz": {"r²SCAN": -20.3, "LAK": -20.3, "HSE06": -21.6}, "η": {"r²SCAN": 0.08, "LAK": 0.07, "HSE06": 0.1}}, {"nucleus": "¹¹⁵In of atom 26", "is": "a metal with a share of the trapped electrons", "neighbours": "O at 2.10, 2.23 and 2.26 Å; nearest metal Zn at 2.55 Å", "from_the_defect_Å": 2.17, "in_the_perfect_film": "O at 2.11, 2.16, 2.16, 2.19, 2.24 and 2.26 Å; nearest metal Ga at 2.91 Å", "moved_from_there_Å": 1.95, "s_electrons_gained_in_r²SCAN": 0.29, "in_the_perfect_film_in_r²SCAN": {"C_Q_MHz": 65, "η": 0.17}, "C_Q_MHz": {"r²SCAN": -415, "LAK": -431, "HSE06": -443}, "η": {"r²SCAN": 0.41, "LAK": 0.39, "HSE06": 0.41}}, {"nucleus": "⁶⁷Zn of atom 62", "is": "a metal with a share of the trapped electrons", "neighbours": "O at 1.98, 2.06, 2.09 and 2.22 Å; nearest metal In at 2.55 Å", "from_the_defect_Å": 2.3, "in_the_perfect_film": "O at 2.01, 2.06, 2.10, 2.14 and 2.21 Å; nearest metal Zn at 2.96 Å", "moved_from_there_Å": 0.15, "s_electrons_gained_in_r²SCAN": 0.07, "in_the_perfect_film_in_r²SCAN": {"C_Q_MHz": 13.7, "η": 0.76}, "C_Q_MHz": {"r²SCAN": -8.4, "LAK": -8.3, "HSE06": -8.0}, "η": {"r²SCAN": 0.36, "LAK": 0.24, "HSE06": 0.2}}], "other_atoms_within_4_Å": {"columns": "the atom (and its neighbours), its distance from the defect in Å, C_Q in MHz in the perfect film in r²SCAN, the same here in r²SCAN, LAK and HSE06, and η here in r²SCAN", "rows": ["In 29 (5 O and 1 H, was 6 O) 1.98 157 214 212 224 0.30", "O 90 (InGaZn) 2.62 5.07 5.05 4.77 5.20 0.30", "O 89 (In3Zn) 2.67 -3.69 -3.43 -3.29 -3.59 0.68", "O 159 (InGaZn) 2.85 5.48 5.06 4.68 5.26 0.86", "O 147 (In4) 2.92 -2.09 -2.36 -2.28 -2.43 0.77", "O 153 (InGa2) 2.95 5.37 5.55 5.21 5.77 0.61", "In 31 (6 O) 2.97 -98 128 127 135 0.52", "O 137 (InZn3) 3.05 1.79 5.51 5.14 5.80 0.60", "O 143 (In2Zn2) 3.09 1.15 1.21 1.05 1.38 0.33", "Zn 55 (4 O) 3.31 15.6 -16.2 -16.4 -16.7 0.98", "O 80 (In2GaZn) 3.47 1.77 3.46 3.23 3.60 0.46", "O 141 (In2Zn2) 3.47 3.55 2.59 2.45 2.62 0.60", "Zn 58 (4 O) 3.58 23.7 28.7 29.1 29.0 0.29", "O 133 (In3) 3.70 -3.51 -3.78 -3.56 -3.97 0.79", "Ga 40 (4 O) 3.72 13.3 12.9 13.0 13.5 0.20", "O 104 (InZn3) 3.77 -2.42 2.95 2.91 3.10 0.88", "In 5 (6 O) 3.91 -79 -87 -87 -93 0.05"]}, "run_times": ["r²SCAN ground state, with core levels and field gradients, in VASP, 2 runs (168 atoms): 720 to 762 s each on 16 vCPUs (AMD EPYC, Intel Xeon).", "LAK ground state, with core levels and field gradients, in VASP (168 atoms): 684 s on 16 vCPUs (Intel Xeon).", "HSE06 ground state, with core levels and field gradients, in VASP (168 atoms): 3,807 s on 16 vCPUs (AMD EPYC)."]}